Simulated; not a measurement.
{"formula": "Sc2CuGe", "space_group": "P2_1/m", "property": "plasma frequency and Fermi velocity", "method": {"name": "r²SCAN", "program": "The DFT code and BoltzTraP2 26.3.1", "known_error": "In our tests on 28 metals, its plasma frequencies missed the measured ones by 13% in the median and were mostly too high, most of all in the magnets Fe and FeSn, at 1.7 and 2.6 times the measured."}, "notes": ["BoltzTraP2 interpolated the bands from 1003 irreducible k-points. The sums over the Fermi surface are at 300 K, without spin–orbit coupling. The plasma frequency is Drude's, unscreened. All electrons are taken to have one mean free path λ, which isn't calculated. Correlations that make electrons heavier are left out.", "These are the figures of the magnetic order that is given, and can change much with that order."], "caution": "The crystal's structure or ground state is in some doubt; see the notes after the results.", "values": {"plasma_frequency_eV": 2.57, "rms_fermi_velocity_1e5_m_per_s": 2.76, "resistivity_times_mean_free_path_1e-16_ohm_m2": 22.2, "lowest_plasma_frequency_eV": 2.2, "highest_plasma_frequency_eV": 2.87, "resistivity_times_mean_free_path_along_best_axis_1e-16_ohm_m2": 19.4, "resistivity_times_mean_free_path_along_worst_axis_1e-16_ohm_m2": 29.7, "spin_polarisation_of_current_percent": 31}, "structure": {"cell": {"a": 5.485, "b": 4.001, "c": 7.112, "beta": 109.21}, "sites": [["Sc", "2e", 0.202, 0.25, 0.4149], ["Sc", "2e", 0.2078, 0.25, 0.9355], ["Cu", "2e", 0.6433, 0.25, 0.7836], ["Ge", "2e", 0.6544, 0.25, 0.2908]], "relaxed_in": "r²SCAN", "starting_structure": "a calculated one from the Alexandria database"}, "ground_state": {"method": "r²SCAN", "program": "dft", "energy_above_hull_meV_per_atom": 67, "magnetic_order": "ferromagnetic"}, "notes_on_the_results": {"notes": ["The plasma frequency is 2.87 eV along c, 2.59 along b and 2.20 normal to the bc plane, with a root mean square of 2.57.", "The resistivity times λ is 19.4 × 10⁻¹⁶ Ω m² at 5° from c, 20.2 along b and 29.7 at 5° from the normal to the bc plane, with a harmonic mean of 22.2.", "The mean plasma frequency is 2.08 eV for the majority spin and 1.51 eV for the minority spin, which add in squares. In these sums the two spins have 0.43 and 0.18 states per eV and atom, with root-mean-square velocities of 2.66 and 3.00 × 10⁵ m/s. With one relaxation time, the current's spin polarisation is 31%, in favour of the majority spin.", "The remaining notes are on the crystal's structure and ground state.", "DFT often gives a metal weak moments that the real one lacks, so this one's may not be real."]}, "run_times": {"this_property": ["r²SCAN single point with band energies, 6 runs (8 atoms, 576 k-points, spin-polarised): from 21 s (bands at 144 k-points) to 34 s (bands at 501 k-points) on 16 vCPUs (AMD EPYC), summing to 3.0 min.", "BoltzTraP2, band interpolation and Boltzmann transport, 3 runs (8 atoms, 12 bands): from 5 s (144 irreducible k-points) to 13 s (1,003 irreducible k-points) on 4 vCPUs, summing to 23 s.", "Together these used 49 vCPU-minutes."]}}